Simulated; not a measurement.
{"material": "amorphous SiO₂/largely crystalline HfO₂ with an oxide layer of 75% Pm and 25% Sn", "family": "dipole layers between amorphous silica and largely crystalline hafnia", "design": {"dopant": "Sn", "codopant": "Pm", "share": 75}, "added_cations_1e14_per_cm2": {"Pm": 5.44, "Sn": 1.81}, "method": "Learned potentials made this structure. NEP89 quenched the two films, and PET-MAD relaxed them, and then, with every mass set to 25 u, melted the middle of the stack at 5000 K, held it at 3200 K for 4.5 ps, cooled it to 1400 K in 9 ps and then to 100 K, and relaxed it. r²SCAN in our DFT code at 500 eV (PAW, Γ point, dipole correction) then relaxed it for up to 12 steps, towards 0.12 eV/Å. Atoms tagged 0 stayed where the potentials put them, and those tagged 2 moved as one body. The undoped stacks' and crystalline oxides' values were calculated beforehand in our DFT code, with the same PAW files. A threshold shift is the vacuum step of a blank, which is the same stack with a layer of HfO₂, less this stack's. The learned potential is poor for open 4f shells, so it melted La in place of Pm, and only the DFT relaxation tells the two apart. There Pm is trivalent, with its 4f electrons held in the core, so their levels are left out of the gap.", "check_against_measurements": "This method missed its check: for six elements, differences between mean shifts were 0.32 V off, where 0.25 was allowed and predicting no change gives 0.44. That supports a large change's direction, and not its size. The other quantities are unchecked. No measured shift was compared for Pm. No measured shift was compared for Sn.", "limits": "There is no silicon channel, gate metal or fixed charge, and the layer was put at the interface by hand. The potentials have no explicit long-range electrostatics. PET-MAD's energies favour large dipoles more than r²SCAN's do, so it probably exaggerates differences between layers. The slab's free faces can set its gap. The melt's height is fixed by an assumed volume for each oxide, which the added thickness mostly repeats.", "note": "This is one small glass. Its step scatters from glass to glass by 0.6 to 1.2 V, depending on the layer, so only the mean of many is a prediction. A state's shares are as our DFT code divides it among the atoms, and another division would give other shares.", "caution": "Some of these results are doubtful; see the notes after them.", "zero_of_the_shifts": "The blank only adds HfO₂ to HfO₂, which should shift nothing, yet its vacuum step lies 0.26 ± 0.05 V from that of the stack with no layer, for an unknown cause. So the zero of these shifts is unsure by about that much, and those from the blank were mostly more negative than the measured ones.", "threshold_shift_of_all_cells_V": {"mean": -0.425, "standard_error": 0.08, "cells": 123, "mean_from_the_stack_with_no_layer": -0.168}, "r2SCAN": {"vacuum_step_hafnia_less_silica_eV": -0.721, "slab_gap_eV": 0.995, "highest_filled_state_shares": {"O": 0.95, "Si": 0.0, "Hf": 0.05, "Sn": 0.0, "Pm": 0.0}, "lowest_empty_state_shares": {"O": 0.54, "Si": 0.02, "Hf": 0.02, "Sn": 0.41, "Pm": 0.0}, "threshold_shift_V": -0.334, "largest_force_left_eV_per_angstrom": 0.858, "dopants": {"Pm": {"effective_coordination_number": 6.1, "oxygen_bond_angstrom": 2.4, "share_of_its_oxygens_on_Si": 0.42, "share_of_its_oxygens_on_Hf": 0.62}, "Sn": {"effective_coordination_number": 3.97, "oxygen_bond_angstrom": 1.967, "share_of_its_oxygens_on_Si": 0.62, "share_of_its_oxygens_on_Hf": 0.38}}, "Si_O_Si_bridges": 40, "oxygens_on_one_Si": 16, "O_O_bonds": 0}, "structure_from_the_learned_potentials": {"cell_angstrom": [10.5, 10.5, 30.0], "elements": "O Si O O O Si Si Si Si O O Si O O Si O O Si O O O Si O O O O O Si Si Si O O O O O Si O Si O Si O O O Si Si O O O Si Si O O Si O Si O O O O O O Si O O Si O O O O O O Si Hf O O Hf O Hf O Hf O O Hf O Hf O O O O O Hf Hf Hf O O Hf O O O Hf O Hf O Hf O O O O Hf Hf Hf Hf O Hf O O O Hf O O O O O Hf O Hf O O O O Hf O O O O Hf O O O O O Hf O O O O O Sn Pm O O O O O O O Pm O Pm Pm Pm Pm Sn O O", "tags": "000101101000011110101101111000110100010111000001100111101000011001010111222211211122221111112221221122221111221112222112212122111112211121222211111111111111111111111", "positions_angstrom": [[9.705, 2.914, 5.518], [5.353, 4.503, 6.929], [2.316, 9.972, 6.043], [2.056, 4.806, 9.635], [0.91, 6.389, 7.859], [5.57, 2.154, 11.281], [6.615, 0.606, 17.124], [0.956, 6.766, 6.26], [0.168, 6.975, 11.144], [6.154, 0.969, 8.125], [7.594, 1.298, 5.957], [10.492, 2.656, 8.669], [0.578, 3.699, 7.573], [5.246, 9.795, 10.063], [3.568, 3.947, 12.387], [1.444, 7.28, 10.178], [10.049, 10.452, 10.431], [9.18, 1.547, 6.295], [1.844, 10.049, 10.722], [6.654, 5.392, 6.55], [7.514, 8.763, 10.406], [3.224, 8.331, 14.827], [1.204, 1.643, 9.047], [4.726, 7.647, 14.768], [6.331, 7.588, 17.072], [1.135, 1.158, 15.92], [6.454, 3.433, 10.763], [7.882, 5.614, 7.555], [3.874, 9.891, 6.58], [2.011, 6.292, 9.045], [0.076, 8.308, 12.035], [6.603, 6.193, 10.327], [5.508, 2.968, 6.412], [0.93, 3.691, 18.832], [10.183, 0.298, 5.946], [0.75, 9.684, 6.509], [4.953, 0.424, 5.877], [7.819, 7.275, 9.85], [9.308, 1.839, 7.894], [1.104, 4.23, 10.825], [9.267, 6.796, 10.364], [2.126, 3.391, 11.763], [0.666, 5.363, 5.437], [6.073, 1.426, 6.559], [3.725, 6.947, 6.742], [9.153, 5.271, 6.711], [5.13, 4.514, 8.55], [10.347, 3.452, 10.103], [0.47, 9.849, 11.692], [10.303, 4.247, 6.252], [4.221, 5.457, 6.285], [0.475, 0.173, 13.045], [0.906, 0.096, 9.483], [6.111, 8.86, 12.557], [6.327, 4.65, 9.696], [3.804, 10.355, 8.144], [5.907, 4.74, 14.694], [2.442, 7.147, 5.806], [4.506, 8.368, 6.505], [0.769, 9.697, 8.142], [0.193, 8.203, 6.043], [6.374, 9.678, 11.21], [4.554, 1.792, 10.043], [7.91, 7.113, 8.206], [4.909, 0.551, 9.094], [4.364, 5.014, 11.485], [7.689, 4.542, 8.777], [4.617, 2.637, 12.515], [3.37, 6.848, 8.338], [8.776, 5.042, 15.481], [10.399, 6.554, 14.204], [8.837, 6.194, 14.306], [0.855, 6.547, 24.125], [0.847, 2.544, 22.557], [0.855, 5.07, 22.741], [4.353, 1.293, 24.137], [9.555, 9.473, 20.906], [2.028, 7.242, 18.058], [2.604, 5.396, 24.557], [0.887, 10.127, 20.164], [7.617, 2.085, 19.831], [6.298, 2.141, 17.478], [6.102, 3.956, 23.031], [6.105, 0.144, 24.563], [0.851, 1.29, 24.137], [7.851, 10.323, 22.743], [5.753, 7.074, 20.484], [4.34, 4.508, 18.845], [2.651, 9.533, 21.014], [2.754, 8.327, 16.415], [4.148, 5.872, 20.354], [2.899, 3.014, 19.269], [7.853, 6.546, 24.128], [4.35, 7.793, 22.549], [0.853, 10.325, 22.735], [6.252, 3.539, 19.059], [2.602, 2.586, 24.511], [7.848, 2.546, 22.551], [5.298, 10.342, 16.553], [0.894, 3.005, 16.643], [6.105, 7.836, 24.505], [7.852, 1.294, 24.135], [4.354, 10.321, 22.748], [2.603, 3.954, 23.035], [6.601, 4.656, 17.353], [6.149, 9.909, 20.864], [2.315, 1.117, 19.698], [1.292, 9.126, 18.534], [6.103, 9.208, 23.033], [9.602, 9.21, 23.021], [5.859, 8.323, 18.833], [9.434, 2.946, 19.267], [8.02, 5.813, 12.989], [4.354, 6.54, 24.132], [2.597, 7.839, 24.502], [9.595, 2.59, 24.513], [7.849, 7.796, 22.542], [0.623, 5.45, 20.328], [2.626, 4.289, 20.896], [9.604, 5.401, 24.555], [4.352, 5.07, 22.742], [9.613, 6.434, 21.03], [9.603, 7.841, 24.492], [4.23, 0.297, 20.544], [4.35, 2.542, 22.552], [2.602, 9.207, 23.027], [9.934, 3.849, 20.959], [4.372, 9.761, 18.922], [2.236, 5.753, 16.526], [0.26, 6.328, 18.468], [7.691, 6.202, 20.727], [9.604, 0.146, 24.553], [6.103, 5.394, 24.556], [8.11, 4.72, 19.311], [2.271, 6.666, 20.098], [8.011, 0.141, 20.225], [2.598, 0.144, 24.556], [9.448, 2.95, 17.241], [7.852, 5.073, 22.74], [0.855, 7.795, 22.539], [6.1, 2.587, 24.506], [9.601, 3.958, 23.036], [6.046, 4.561, 20.889], [7.81, 7.638, 19.3], [7.6, 0.62, 15.838], [0.533, 5.476, 11.733], [3.248, 4.665, 13.814], [1.595, 5.635, 14.557], [7.428, 3.254, 15.53], [4.118, 7.051, 18.535], [9.942, 1.008, 19.547], [8.148, 7.485, 15.066], [0.837, 3.825, 14.908], [6.517, 0.833, 11.614], [2.838, 2.643, 17.307], [7.218, 10.188, 18.394], [5.769, 6.203, 12.889], [4.725, 2.093, 19.755], [6.606, 9.131, 14.89], [8.467, 6.43, 17.375], [4.756, 5.719, 16.447], [2.994, 0.136, 17.106], [1.998, 1.144, 13.957], [3.2, 9.936, 14.541], [2.354, 7.377, 13.883]]}, "structure_after_r2SCAN": {"cell_angstrom": [10.5, 10.5, 30.0], "elements": "O Si O O O Si Si Si Si O O Si O O Si O O Si O O O Si O O O O O Si Si Si O O O O O Si O Si O Si O O O Si Si O O O Si Si O O Si O Si O O O O O O Si O O Si O O O O O O Si Hf O O Hf O Hf O Hf O O Hf O Hf O O O O O Hf Hf Hf O O Hf O O O Hf O Hf O Hf O O O O Hf Hf Hf Hf O Hf O O O Hf O O O O O Hf O Hf O O O O Hf O O O O Hf O O O O O Hf O O O O O Sn Pm O O O O O O O Pm O Pm Pm Pm Pm Sn O O", "tags": "000101101000011110101101111000110100010111000001100111101000011001010111222211211122221111112221221122221111221112222112212122111112211121222211111111111111111111111", "positions_angstrom": [[9.705, 2.914, 5.518], [5.353, 4.503, 6.929], [2.316, 9.972, 6.043], [2.08, 4.8, 9.624], [0.91, 6.389, 7.859], [5.585, 2.132, 11.264], [6.58, 0.588, 16.87], [0.956, 6.766, 6.26], [0.161, 6.923, 11.172], [6.154, 0.969, 8.125], [7.594, 1.298, 5.957], [10.492, 2.656, 8.669], [0.578, 3.699, 7.573], [5.22, 9.786, 10.068], [3.631, 3.929, 12.309], [1.426, 7.266, 10.196], [9.95, 10.425, 10.291], [9.18, 1.547, 6.295], [1.748, 10.085, 10.753], [6.654, 5.392, 6.55], [7.478, 8.735, 10.442], [3.232, 8.356, 14.666], [1.204, 1.643, 9.047], [4.73, 7.716, 14.726], [6.42, 7.507, 16.872], [1.02, 1.041, 15.912], [6.497, 3.387, 10.746], [7.882, 5.614, 7.555], [3.874, 9.891, 6.58], [2.011, 6.292, 9.045], [0.034, 8.314, 12.022], [6.623, 6.163, 10.394], [5.508, 2.968, 6.412], [0.963, 3.773, 18.635], [10.183, 0.298, 5.946], [0.75, 9.684, 6.509], [4.953, 0.424, 5.877], [7.806, 7.258, 9.866], [9.308, 1.839, 7.894], [1.149, 4.189, 10.804], [9.236, 6.752, 10.433], [2.173, 3.353, 11.743], [0.666, 5.363, 5.437], [6.073, 1.426, 6.559], [3.725, 6.947, 6.742], [9.153, 5.271, 6.711], [5.13, 4.514, 8.55], [10.365, 3.43, 10.112], [0.31, 9.81, 11.54], [10.303, 4.247, 6.252], [4.221, 5.457, 6.285], [0.097, 0.273, 12.859], [0.886, 0.114, 9.44], [6.007, 8.923, 12.6], [6.315, 4.634, 9.712], [3.804, 10.355, 8.144], [5.964, 4.86, 14.528], [2.442, 7.147, 5.806], [4.506, 8.368, 6.505], [0.769, 9.697, 8.142], [0.193, 8.203, 6.043], [6.332, 9.67, 11.234], [4.542, 1.792, 10.04], [7.91, 7.113, 8.206], [4.909, 0.551, 9.094], [4.444, 4.961, 11.383], [7.689, 4.542, 8.777], [4.62, 2.596, 12.504], [3.37, 6.848, 8.338], [8.749, 5.256, 15.421], [10.428, 6.495, 13.895], [8.964, 6.621, 14.541], [0.867, 6.52, 23.987], [0.859, 2.518, 22.419], [0.867, 5.044, 22.603], [4.365, 1.266, 23.999], [9.581, 9.488, 20.752], [2.035, 7.329, 17.905], [2.616, 5.37, 24.419], [0.913, 10.182, 20.103], [7.614, 2.066, 19.645], [6.273, 2.13, 17.254], [6.114, 3.93, 22.893], [6.117, 0.118, 24.426], [0.863, 1.263, 23.999], [7.863, 10.297, 22.605], [5.72, 7.106, 20.272], [4.323, 4.549, 18.647], [2.694, 9.591, 20.89], [2.597, 8.627, 16.151], [4.163, 5.882, 20.213], [2.912, 3.056, 19.134], [7.865, 6.519, 23.99], [4.362, 7.767, 22.412], [0.865, 10.298, 22.598], [6.248, 3.526, 18.932], [2.614, 2.56, 24.374], [7.86, 2.52, 22.414], [5.27, 10.217, 16.41], [0.885, 3.098, 16.586], [6.117, 7.809, 24.367], [7.864, 1.268, 23.998], [4.366, 10.294, 22.61], [2.615, 3.928, 22.898], [6.611, 4.662, 17.247], [6.184, 9.957, 20.732], [2.362, 1.148, 19.559], [1.422, 9.219, 18.441], [6.115, 9.181, 22.895], [9.614, 9.184, 22.884], [5.881, 8.344, 18.611], [9.418, 2.953, 19.165], [7.73, 7.004, 13.529], [4.366, 6.514, 23.994], [2.609, 7.812, 24.364], [9.607, 2.564, 24.375], [7.861, 7.769, 22.404], [0.655, 5.494, 20.205], [2.639, 4.308, 20.741], [9.616, 5.375, 24.417], [4.364, 5.043, 22.604], [9.603, 6.43, 20.851], [9.615, 7.815, 24.354], [4.28, 0.36, 20.506], [4.362, 2.516, 22.414], [2.614, 9.18, 22.89], [10.002, 3.854, 20.788], [4.436, 9.805, 18.874], [2.321, 5.863, 16.332], [0.295, 6.39, 18.319], [7.663, 6.24, 20.649], [9.616, 0.12, 24.415], [6.115, 5.368, 24.418], [8.086, 4.724, 19.231], [2.314, 6.706, 19.908], [8.023, 0.104, 20.022], [2.61, 0.118, 24.418], [9.447, 3.009, 17.094], [7.864, 5.047, 22.602], [0.867, 7.769, 22.401], [6.112, 2.561, 24.368], [9.613, 3.932, 22.898], [6.006, 4.58, 20.732], [7.798, 7.72, 19.213], [7.53, 0.575, 15.558], [0.57, 5.424, 11.714], [3.309, 4.738, 13.69], [1.636, 5.639, 14.412], [7.416, 3.422, 15.526], [4.116, 7.149, 18.254], [9.977, 1.039, 19.406], [8.895, 7.854, 15.642], [0.908, 3.81, 14.812], [6.544, 0.824, 11.564], [2.779, 2.518, 17.165], [7.203, 10.208, 18.175], [5.606, 6.351, 12.837], [4.731, 2.132, 19.594], [6.898, 8.856, 14.893], [8.53, 6.402, 17.463], [4.839, 5.774, 16.348], [3.116, 0.15, 17.295], [1.452, 0.378, 14.209], [3.149, 9.906, 13.979], [2.398, 7.381, 13.716]]}, "notes_on_the_results": {"known_limit": "Where our DFT code holds a lanthanide's 4f shell in the core, it uses pslibrary's PAW files with an added f projector. That projector was set by agreement with VASP, so a repeat in VASP isn't wholly independent. "}, "run_times": ["melt and quench of 2 cells with the learned potential PET-MAD, 64 runs (165 atoms): 2,199 to 6,314 s each on 4 vCPUs (AMD EPYC, Intel Xeon).", "r²SCAN relaxation in our DFT code, 126 runs (165 atoms): 157 to 1,215 s each on 16 vCPUs (AMD EPYC, Intel Xeon).", "HSE06 single point in our DFT code, 4 runs (165 atoms): 413 to 1,012 s each on 16 vCPUs (AMD EPYC, Intel Xeon)."]}